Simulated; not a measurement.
{"film": "densified amorphous SiO₂", "guest": "Ge", "charge": "0", "method": "Plane-wave PAW DFT in our DFT code, at Γ, in fixed periodic cells with one added atom of the guest. Many starts were proposed by a learned potential, and r²SCAN found every structure here, with a cutoff of 330 eV, coarse grids and a held total spin. Energies are single points at those structures, with a free spin and the program's search for lower electronic states, in r²SCAN, r²SCAN+rVV10 and PBEsol at 570 eV, and in HSE06 and DD-PBE0 at 510 eV. (The cutoffs are smooth, and the program's warnings quote their upper ends, 10% higher.) Another method may prefer another site, spin or path than r²SCAN's. DD-PBE0 is PBE0 with 1/ε∞ of exact exchange, here 0.43. A full shell with a wide gap was tested for a magnetic state only in r²SCAN. There is no spin–orbit coupling, and no thermal or zero-point term. A cell's highest filled and lowest empty Kohn–Sham levels are given where they lie at the guest, shifted for its images, which can put them outside the gap.", "cells": "The film is modelled by 5 periodic cells, with no surface, which were chosen from 12 for a low energy and a wide gap. Each was built from chosen groups, with no dangling bond, by Wooten, Winer and Weaire's bond switching on our own rough springs, at a chosen 2.7 g/cm³, so its chemistry is assumed, and a deposited film has more defects. The learned potential PET-MAD-S 1.6 then relaxed each, with or without a brief anneal, and kept whichever of 40 or more local disturbances lowered it, and r²SCAN+rVV10 relaxed it to zero stress. This record uses 2 of them.", "check_against_measurements": "This film and charge haven't been checked. In the method's main check, which it missed, singly charged ions' barriers in SiO₂ and As₂Se₃ were about a quarter too low. Six looser comparisons were from 56% too low to 31% too high, and four disputed or doubtful measurements were missed by factors of 2 to 9.", "known_errors": "Cells' barriers scatter by a median 21% of their mean. A missed chain leaves a barrier too high, and a missed site too low. Searched twice as hard from another seed, 11 barriers under 2.8 eV moved by a mean of 7% (37% at worst). Higher ones are usually too high: 11 moved by a mean of 12% (39% at worst), mostly downwards. The RPA, at r²SCAN's structures, differed from 113 full shells' barriers by a mean of 4%, and VASP's r²SCAN from 14 barriers by 1%. In cells four times as large, 9 barriers at charge +1 moved by a mean of 1.4%, and 3 other saddles weren't found again. Real films have rarer and deeper traps, and other defects, than a few small cells do.", "film_alone": {"atoms_in_a_cell": {"Si": 40, "O": 80}, "density_g_per_cm3": 2.57, "r²SCAN_permittivity_at_Γ_as_a_median_of_three_cells": {"static": 4.32, "optical": 2.33}, "gap_at_Γ_eV": {"r²SCAN": 6.37, "r²SCAN+rVV10": 6.26, "PBEsol": 5.62, "HSE06": 7.54, "DD-PBE0": 10.23}}, "definitions": "A cell's barrier is the highest top on the lowest chain of hops found that takes the guest from its lowest site to a site at least 10 Å away, and counts from the lowest site. The search, in r²SCAN, pulled the guest from the low sites in many directions, ran elastic bands between some of them, converged the saddles that mattered, and relaxed to both sides of each. The other methods were run only at the first site and r²SCAN's one or two highest tops, so they can miss their own highest. It's that atom's own barrier, with no field and no other defect. The charge is the whole cell's, and the barrier has no correction for its images. The film's strain energy is that of its atoms as they stand, with the guest taken away, over the untouched film. Its lasting change compares the last site with the first, each emptied and relaxed. Two of the film's atoms count as bonded up to 0.33 Å over their covalent radii's sum, unless both are Si, Ge, B or P and they share two or more N, O or C neighbours. A bond is listed as broken or made only if their distance also changes by over 0.5 Å, and a metal's contacts with metals, Si or Ge aren't listed.", "this_charge's_mean_energy_over_the_stablest_at_mid-gap_eV": {"r²SCAN": 0.0, "HSE06": 0.11}, "mean_barrier_eV": {"r²SCAN": 2.23, "r²SCAN+rVV10": 2.23, "PBEsol": 2.05, "HSE06": 2.19, "DD-PBE0": 2.35}, "methods_spread_percent_of_r²SCAN's": 13, "methods_agree_on_the_cells'_order": true, "rates": {"about": "log₁₀ of the rate a second of such a move, from each method's mean barrier, with an assumed prefactor of 10¹³ a second, no field, and the film and the charge unchanged. An error of 0.2 eV is 1.5 powers of ten at 400 °C.", "100 °C": {"r²SCAN": -17.1, "r²SCAN+rVV10": -17.1, "PBEsol": -14.7, "HSE06": -16.6, "DD-PBE0": -18.7, "r²SCAN's_slowest_and_fastest_cells": [-20.2, -14.1]}, "400 °C": {"r²SCAN": -3.7, "r²SCAN+rVV10": -3.7, "PBEsol": -2.3, "HSE06": -3.4, "DD-PBE0": -4.6, "r²SCAN's_slowest_and_fastest_cells": [-5.4, -2.0]}}, "by_cell": {"cell 1": {"search": "10 paths that a learned potential proposed, 538 pulls (36 of them drawing together atoms of the film that had lost a bond) and 20 bands met 142 sites and 56 converged saddles, in 14,317 force calls, of which the last 4,117 gained little or nothing.", "barrier_eV": {"r²SCAN": 2.45, "r²SCAN+rVV10": 2.44, "PBEsol": 2.22, "HSE06": 2.45, "DD-PBE0": 2.63}, "r²SCAN": {"lowest_site": {"film's_bonds_changed": {"broken": {"Si–O": 1}}, "neighbours_Å": "O 1.82, Si 2.48", "guest's_Bader_charge_e": 0.94, "cell's_moment_μB": 0, "highest_filled_level": {"over_the_film's_valence_edge_eV": 2.87, "share_on_the_guest": 0.38}, "lowest_empty_level": {"over_the_film's_valence_edge_eV": 5.39, "share_on_the_guest": 0.56}, "film's_strain_energy_eV": 5.17, "atoms_within_3.6_Å_of_the_guest_xyz": "O -0.13 1.11 -1.44; Si 2.44 -0.12 0.47; O -1.98 1.39 0.74; Si 1.01 0.88 -2.55; O 1.52 -0.67 -2.44; O -0.20 -2.50 -1.59; O -1.11 -2.74 0.84; O 2.40 -1.68 0.94; O -1.09 0.35 2.95; O 1.21 2.70 1.20; Si -2.42 0.55 2.06; O 2.88 0.79 1.79; Si -0.24 -3.51 -0.30; O -2.98 -0.91 1.68; Si 0.96 -2.17 -2.67; Si -2.65 -2.26 0.85"}, "highest_top": {"distance_from_the_lowest_site_Å": 10.1, "film's_bonds_changed_since_then": {"broken": {"Si–O": 1}, "made": {"Si–O": 1}}, "neighbours_Å": "O 1.80, Si 2.38, O 2.43", "guest's_Bader_charge_e": 0.87, "cell's_moment_μB": 0, "highest_filled_level": {"over_the_film's_valence_edge_eV": 2.76, "share_on_the_guest": 0.42}, "lowest_empty_level": {"over_the_film's_valence_edge_eV": 4.69, "share_on_the_guest": 0.6}, "film's_strain_energy_eV": 6.67, "atoms_within_3.6_Å_of_the_guest_xyz": "O 1.16 -0.82 1.11; Si 2.02 -0.03 -1.27; O -1.04 1.37 -1.72; O -2.45 -0.18 1.52; Si 0.56 -1.65 2.33; Si -2.25 0.39 -2.12; O 2.00 2.12 1.20; O -1.88 -1.17 -2.31; O 2.89 -1.25 -0.63; O -0.37 -0.61 3.17; O 0.88 2.89 -1.22; O -0.45 -2.80 1.75; O 1.87 -0.46 -2.83; O 2.94 1.34 -1.14; Si 2.24 2.59 -0.37; Si -0.05 2.41 -2.47; O -3.35 0.43 -0.93; O -2.46 -2.60 -0.18"}, "hops": [{"top_eV": 2.17, "neighbours_at_the_top_Å": "O 2.10, O 2.33", "next_site_eV": 0.15, "neighbours_there_Å": "O 1.84, O 2.36, Si 2.43", "guest_moves_Å": 1.0, "film's_largest_move_Å": 2.1}, {"top_eV": 1.02, "neighbours_at_the_top_Å": "O 2.29, Si 2.45", "next_site_eV": 0.64, "neighbours_there_Å": "O 1.90, Si 2.35", "guest_moves_Å": 2.2, "film's_largest_move_Å": 0.8}, {"top_eV": 2.42, "neighbours_at_the_top_Å": "O 2.27, O 2.27, Si 2.40", "next_site_eV": 1.09, "neighbours_there_Å": "O 1.79, Si 2.46", "guest_moves_Å": 4.2, "film's_largest_move_Å": 1.4, "lesser_sites_passed": 1}, {"top_eV": 1.77, "neighbours_at_the_top_Å": "O 2.43", "next_site_eV": 1.79, "neighbours_there_Å": "O 1.91, Si 2.31", "guest_moves_Å": 3.6, "film's_largest_move_Å": 1.6, "lesser_sites_passed": 3}, {"top_eV": 2.4, "neighbours_at_the_top_Å": "O 2.26, Si 2.33, O 2.42", "next_site_eV": 1.74, "neighbours_there_Å": "O 1.82, O 2.26, Si 2.29", "guest_moves_Å": 1.6, "film's_largest_move_Å": 1.1, "lesser_sites_passed": 1}, {"top_eV": 2.45, "neighbours_at_the_top_Å": "O 1.80, Si 2.38, O 2.43", "next_site_eV": 1.3, "neighbours_there_Å": "O 1.89, O 2.25, Si 2.41", "guest_moves_Å": 1.9, "film's_largest_move_Å": 1.1}], "film's_bonds_changed_at_the_end": {"broken": {"Si–O": 1}, "made": {"Si–O": 1}}, "lasting_change_in_the_film_eV": 0.0}}, "cell 2": {"search": "260 pulls and 18 bands met 81 sites and 23 converged saddles, in 8,271 force calls, of which the last 4,044 gained little or nothing.", "barrier_eV": {"r²SCAN": 2.01, "r²SCAN+rVV10": 2.02, "PBEsol": 1.89, "HSE06": 1.93, "DD-PBE0": 2.07}, "r²SCAN": {"lowest_site": {"film's_bonds_changed": {"broken": {"Si–O": 1}}, "neighbours_Å": "O 1.80, Si 2.50", "guest's_Bader_charge_e": 0.93, "cell's_moment_μB": 0, "highest_filled_level": {"over_the_film's_valence_edge_eV": 2.77, "share_on_the_guest": 0.4}, "lowest_empty_level": {"over_the_film's_valence_edge_eV": 5.5, "share_on_the_guest": 0.52}, "film's_strain_energy_eV": 5.22, "atoms_within_3.6_Å_of_the_guest_xyz": "O 0.07 1.46 1.05; Si 1.87 0.85 -1.42; O -2.25 0.65 -0.94; O 1.29 -1.25 2.28; O 2.78 -0.53 -1.25; O -2.70 0.65 1.52; Si -0.03 3.02 1.34; Si -2.09 0.56 -2.55; O -0.79 1.37 -3.04; O -0.97 -0.43 3.35; O 0.12 -3.32 1.17; Si 1.56 -2.74 1.68; Si -3.49 0.79 0.14; O 2.67 2.21 -0.93"}, "highest_top": {"distance_from_the_lowest_site_Å": 8.1, "film's_bonds_changed_since_then": {"made": {"Si–O": 1}}, "neighbours_Å": "O 2.29, O 2.29, Si 2.38", "guest's_Bader_charge_e": 0.62, "cell's_moment_μB": 0, "highest_filled_level": {"over_the_film's_valence_edge_eV": 3.02, "share_on_the_guest": 0.39}, "lowest_empty_level": {"over_the_film's_valence_edge_eV": 4.67, "share_on_the_guest": 0.6}, "film's_strain_energy_eV": 3.11, "atoms_within_3.6_Å_of_the_guest_xyz": "O -1.77 -0.12 -1.45; O 0.81 1.73 1.26; Si -0.66 1.57 -1.67; O -2.39 -1.16 0.92; O 2.19 -1.48 -1.24; Si -2.92 -0.18 -0.33; O 0.42 0.98 -2.78; O 0.22 -3.00 -0.15; Si 0.52 3.09 0.27; O 0.31 2.94 -1.29; O -2.97 1.30 0.36; Si 1.84 -2.77 -0.33; Si 0.73 1.76 2.92"}, "hops": [{"top_eV": 1.59, "neighbours_at_the_top_Å": "O 2.15, O 2.28", "next_site_eV": 0.7, "neighbours_there_Å": "O 1.85, Si 2.43", "guest_moves_Å": 1.8, "film's_largest_move_Å": 1.3, "lesser_sites_passed": 1}, {"top_eV": 1.84, "neighbours_at_the_top_Å": "none (the nearest is O at 2.49)", "next_site_eV": 0.63, "neighbours_there_Å": "O 1.81, Si 2.46", "guest_moves_Å": 3.6, "film's_largest_move_Å": 1.2, "lesser_sites_passed": 2}, {"top_eV": 1.85, "neighbours_at_the_top_Å": "O 2.09, Si 2.56", "next_site_eV": 1.35, "neighbours_there_Å": "O 2.01, O 2.30, Si 2.39, O 2.42", "guest_moves_Å": 2.4, "film's_largest_move_Å": 0.9}, {"top_eV": 1.88, "neighbours_at_the_top_Å": "O 2.21", "next_site_eV": 1.76, "neighbours_there_Å": "O 2.10, Si 2.56", "guest_moves_Å": 1.8, "film's_largest_move_Å": 0.8}, {"top_eV": 2.01, "neighbours_at_the_top_Å": "O 2.29, O 2.29, Si 2.38", "next_site_eV": 0.52, "neighbours_there_Å": "O 1.77, Si 2.47", "guest_moves_Å": 3.2, "film's_largest_move_Å": 1.2, "lesser_sites_passed": 1}, {"top_eV": 1.23, "neighbours_at_the_top_Å": "O 1.84, Si 2.38", "next_site_eV": 1.13, "neighbours_there_Å": "O 1.88, Si 2.42", "guest_moves_Å": 2.7, "film's_largest_move_Å": 0.8}], "film's_bonds_changed_at_the_end": {"broken": {"Si–O": 1}, "made": {"Si–O": 1}}, "lasting_change_in_the_film_eV": 0.0}}}, "run_times": ["further relaxations at one charge, in r²SCAN at the searches' cutoff, in our DFT code, 2 runs (121 atoms): 75 to 85 s each on one H100.", "a stretch of the search for hops, in r²SCAN at the searches' cutoff, in our DFT code, 3 runs (121 atoms): 405 to 1,134 s each on one H100.", "searches for saddles and their ends with a learned potential, and not DFT, 2 runs (121 atoms): 505 to 514 s each on one shared H100.", "saddles from proposed paths, in r²SCAN at the searches' cutoff, in our DFT code (121 atoms): 181 s on one H100.", "bands that could complete a lower chain, in r²SCAN at the searches' cutoff, in our DFT code, 2 runs (121 atoms): 51 to 63 s each on one H100.", "single points in r²SCAN, with the search for lower states, in our DFT code, 6 runs (120 to 121 atoms): 316 to 1,154 s each on 8 vCPUs (AMD EPYC 9755).", "single points in r²SCAN, then r²SCAN+rVV10, then PBEsol, with the search for lower states, in our DFT code, 6 runs (121 atoms): 183 to 578 s each on 8 vCPUs (AMD EPYC 9755).", "single points in HSE06, then DD-PBE0, with the search for lower states, in our DFT code, 6 runs (121 atoms): 31 to 77 s each on one H100.", "relaxations of the film with the guest taken out, in r²SCAN at the searches' cutoff, in our DFT code, 2 runs (120 atoms): 268 to 337 s each on 4 vCPUs (AMD EPYC 9755)."]}